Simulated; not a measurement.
{"formula": "Y3ScSe6", "space_group": "R-3", "property": "orbital make-up of the electronic states", "method": {"name": "r²SCAN+rVV10, with Löwdin's projections of the states", "program": "our DFT code", "known_error": "In our tests on 61 crystals, our DFT code and VASP agreed within 0.05 eV on a centre and 1 point on a share nine times in ten, but another choice of orbitals often changes a share by 10 to 60% of itself, and typically moves a centre by 0.1 eV, or by 0.3 for an early metal's d and 0.7 for a metal's p."}, "notes": ["Our DFT code projects the states on free atoms' orbitals, made orthogonal by Löwdin's method, and our own script averages over energy, so counts and shares are approximate.", "A shell's centre is the mean energy of the middle 80% of its filled states, over all its element's atoms, and its marks are the means around their 10% and 90% points. Its count includes its share of the bonds, so a formally empty shell has one too.", "Energies are from the valence-band top, and states are counted down to −17 eV. A shell may have gaps between its marks, so its centre is a mean and needn't be a level. Weight in a distant band can pull a mark far out, and the centre too.", "The shares of the highest filled and the lowest empty state are means over any states that are degenerate with them. Those within 0.3 eV can differ, since a flatter band nearby can outweigh that state.", "The rest of the states lies in shells that aren't named, such as most elements' outer s, or in no orbital, as between the atoms. Most metals' empty p shells aren't projected on, so their neighbours' counts and shares take in part of that weight.", "The d shells of Y and Sc are wide enough to take in part of the neighbours' states, so their weight in the filled states can be too high.", "These states are calculated without spin–orbit coupling, which would split Se 4p.", "The remaining notes are on the crystal's structure and ground state.", "The gap in r²SCAN+rVV10 is typically 20 to 30% too narrow, by our tests."], "structure": {"cell": {"a": 11.706, "c": 13.979}, "sites": [["Y", "18f", 0.0534, 0.2726, 0.2001], ["Sc", "3a", 0, 0, 0], ["Sc", "3b", 0, 0, 0.5], ["Se", "18f", 0.0176, 0.2027, 0.396], ["Se", "18f", 0.0323, 0.1931, 0.8826]], "relaxed_in": "r²SCAN+rVV10", "starting_structure": "a calculated one from the Alexandria database"}, "values": {"filled_shells": {"Y 4d": {"electrons_per_atom": 1.7, "centre_eV": null, "lower_mark_eV": null, "upper_mark_eV": -0.8}, "Sc 3d": {"electrons_per_atom": 1.6, "centre_eV": null, "lower_mark_eV": null, "upper_mark_eV": -1.0}, "Se 4p": {"electrons_per_atom": 4.8, "centre_eV": -1.88, "lower_mark_eV": -3.3, "upper_mark_eV": -0.6}}, "shares_within_0.3_eV_of_the_valence_band_top_percent": {"Se 4p": 91, "Y 4d": 6, "Sc 3d": 1, "the rest": 2}, "shares_within_0.3_eV_of_the_conduction_band_bottom_percent": {"Sc 3d": 53, "Y 4d": 36, "Se 4p": 6, "the rest": 6}, "shares_of_the_highest_filled_state_percent": {"Se 4p": 93, "Y 4d": 5, "the rest": 2}, "shares_of_the_lowest_empty_state_percent": {"Y 4d": 48, "Sc 3d": 42, "Se 4p": 5, "the rest": 6}}, "ground_state": {"method": "r²SCAN+rVV10", "program": "our DFT code", "energy_above_hull_meV_per_atom": 42, "magnetic_order": "none"}, "notes_on_the_results": {"notes": ["Part of Y 4d lies far down, among the s bands, which pull its lower mark down to −10.7 eV, and can pull its centre too, which comes out at −2.87 eV, so neither is given as a value.", "Part of Sc 3d lies far down, among the s bands, which pull its lower mark down to −7.9 eV, and can pull its centre too, which comes out at −2.25 eV, so neither is given as a value."]}, "run_times": {"this_property": ["Our DFT code, r²SCAN+rVV10 single point with density of states (20 atoms, 3×3×3 k-mesh, 7×7×7 k-mesh for the density of states): 48 s on 16 vCPUs (AMD EPYC)."]}}